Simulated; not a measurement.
{"formula": "Ba2PoO4", "space_group": "I4/mmm", "property": "refractive index and optical absorption", "method": {"name": "r²SCAN with spin–orbit coupling, by independent particles, without excitons, local fields or phonons", "program": "our DFT code"}, "notes": ["Optical spectrum by independent particles, in our DFT code with r²SCAN and spin–orbit coupling, on the structure that r²SCAN relaxed, without excitons, local fields or phonons. Each transition is smeared by 0.1 eV, which limits how well an onset is placed.", "The remaining notes are on the crystal's structure and ground state.", "Nearly all the compounds of Po from which the hull is built are copies of like elements' compounds, so a missing competing phase is likelier than usual.", "The ground state's two gaps alone don't show whether spin–orbit coupling has inverted the bands.", "Without spin–orbit coupling, the gap in r²SCAN of a compound of Pb, Bi or Po can be far wider than the real one, as it is in PbTe and Bi₂Te₃.", "With spin–orbit coupling a gap in r²SCAN is usually too narrow, unless the bands are inverted, so it needn't be nearer the real one than the gap without."], "caution": "Some of these results are doubtful; see the notes after them.", "values": {"refractive_index_at_589_nm": null, "onset_of_direct_absorption_at_1_per_μm_eV": null}, "structure": {"cell": {"a": 4.408, "c": 13.517}, "sites": [["Ba", "4e", 0, 0, 0.3527], ["Po", "2a", 0, 0, 0], ["O", "4c", 0, 0.5, 0], ["O", "4e", 0, 0, 0.1672]], "relaxed_in": "r²SCAN", "starting_structure": "a guess, made by putting other elements into another crystal's structure, with its cell estimated from like compounds, by learned potentials and a fit to DFT's volumes"}, "ground_state": {"method": "r²SCAN", "program": "our DFT code", "energy_above_hull_meV_per_atom": 4, "magnetic_order": "none"}, "notes_on_the_results": {"notes": ["Since the spectrum couldn't be moved to HSE06's gap, none of the figures in these notes is given as a value.", "The coupling has inverted r²SCAN's bands, as their symmetry shows, so the gap has closed and opened again. A shift would move such a gap the wrong way. So the spectrum isn't moved to HSE06's gap. r²SCAN's least direct gap is 0.33 eV with the coupling and 0.57 without, and its band gap 0.33 and 0.57.", "Averaged over polarisations, absorption reaches 1 per μm (10⁴ cm⁻¹) at 0.33 eV, which is at the band gap of 0.33 eV, and 10 per μm at 1.03 eV. At 589 nm (2.10 eV) it is 11 per μm. The value at 589 nm is rough: near that height above the edge, a sum on this k-mesh without the coupling is up to 20% off the converged absorption. The absorption that is given below without the coupling is the converged one.", "Some polarisation reaches 1 per μm at 0.33 eV, and at 1.85 eV all of them do, a spread of 1.52 eV. By axis, it is first reached at 0.33 eV across c and 1.85 eV along c.", "Up to 7 eV, the mean ε₂, smoothed by 0.1 eV, has peaks of 9.7 at 0.5 eV, 3.7 at 2.8 eV and 5.4 at 5.0 eV.", "With the ions held, the mean permittivity is 13.36 in the static limit, for a long-wave index of 3.65 and a birefringence of 1.804. At 589 nm the mean refractive index is 2.40 (2.37 across c and 2.53 along c), with a birefringence of 0.159. That photon's energy lies above the direct gap, so the index there is the real part of a complex one, and can change fast with the wavelength. The mean index doesn't rise from 656 nm to 486, where it is 2.43 and 2.39, so it has no Abbe number.", "Sunlight (AM1.5G) offers 68.2 mA/cm² above the band gap of 0.33 eV, of which a film 500 nm thick on a mirror, with no reflection at its front, absorbs 68.2. With only the radiative loss of a perfect absorber with that gap, the film's efficiency would be 6.6%.", "Without the coupling, by the same functional and shift, absorption would reach 1 per μm at 0.59 eV, which is 0.02 eV above its band gap of 0.57 eV; the spread between polarisations would be 1.78 eV; at 589 nm the absorption would be 8.3 per μm and the index 2.35; the film's efficiency would be 17.5%.", "The remaining notes are on the crystal's structure and ground state.", "An estimate puts this formula's other structure higher. It rests on a stored DFT result in VASP's r²SCAN, shifted by a fit to the scale of our DFT code's r²SCAN. Only the shift depends on a structure that a learned potential relaxed."], "on_the_method": {"known_error": "Our tests don't cover a spectrum that fails its checks."}}, "run_times": {"this_property": ["Our DFT code, r²SCAN single point (7 atoms, 75 k-points): 7 s on 4 vCPUs (Intel Xeon).", "Our DFT code, HSE06 single point with band energies (7 atoms, 147 k-points, bands at 2 k-points): 29 s on 16 vCPUs (Intel Xeon).", "Our DFT code, r²SCAN+SOC single point with band energies (7 atoms, 147 k-points, with a search for the band edges over many further k-points): 37 s on 16 vCPUs (Intel Xeon).", "Our DFT code, r²SCAN+SOC ground state and band symmetries (7 atoms, 6×6×6 k-mesh): 36 s on 16 vCPUs (Intel Xeon).", "Our DFT code, r²SCAN+SOC single point with independent-particle optics (7 atoms, 432 k-points, 27,648-point k-mesh for the optics, 74 empty bands): 31 min on 32 vCPUs (Intel Xeon).", "Our DFT code, r²SCAN single point with independent-particle optics (7 atoms, 432 k-points, 27,648-point k-mesh for the optics, 37 empty bands): 4.7 min on 16 vCPUs (Intel Xeon).", "Our DFT code, r²SCAN single point with independent-particle optics (7 atoms, 243 k-points, 37 empty bands, k·p interpolation between the k-points): 5.6 min on 4 vCPUs (Intel Xeon).", "Together these used 19 vCPU-hours."]}}